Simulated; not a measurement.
{"material": "amorphous SiO₂/largely crystalline HfO₂ with an oxide layer of 50% In and 50% Li", "family": "dipole layers between amorphous silica and largely crystalline hafnia", "design": {"dopant": "Li", "codopant": "In", "share": 50}, "added_cations_1e14_per_cm2": {"In": 3.63, "Li": 3.63}, "method": "Learned potentials made this structure. NEP89 quenched the two films, and PET-MAD relaxed them, and then, with every mass set to 25 u, melted the middle of the stack at 5000 K, held it at 3200 K for 4.5 ps, cooled it to 1400 K in 9 ps and then to 100 K, and relaxed it. r²SCAN at 500 eV (PAW, Γ point, dipole correction) then relaxed it for up to 12 steps, towards 0.12 eV/Å. Atoms tagged 0 stayed where the potentials put them, and those tagged 2 moved as one body. The undoped stacks' and crystalline oxides' values were calculated beforehand in the DFT code, with the same PAW files. A threshold shift is the vacuum step of a blank, which is the same stack with a layer of HfO₂, less this stack's.", "check_against_measurements": "This method missed its check: for six elements, differences between mean shifts were 0.32 V off, where 0.25 was allowed and predicting no change gives 0.44. That supports a large change's direction, and not its size. The other quantities are unchecked. No measured shift was compared for In. No measured shift was compared for Li.", "limits": "There is no silicon channel, gate metal or fixed charge, and the layer was put at the interface by hand. The potentials have no explicit long-range electrostatics. PET-MAD's energies favour large dipoles more than r²SCAN's do, so it probably exaggerates differences between layers. The slab's free faces can set its gap. The melt's height is fixed by an assumed volume for each oxide, which the added thickness mostly repeats.", "note": "This is one small glass. Its step scatters from glass to glass by 0.6 to 1.2 V, depending on the layer, so only the mean of many is a prediction. A state's shares are as the DFT code divides it among the atoms, and another division would give other shares.", "zero_of_the_shifts": "The blank only adds HfO₂ to HfO₂, which should shift nothing, yet its vacuum step lies 0.26 ± 0.05 V from that of the stack with no layer, for an unknown cause. So the zero of these shifts is unsure by about that much, and those from the blank were mostly more negative than the measured ones.", "threshold_shift_of_all_cells_V": {"mean": -0.662, "standard_error": 0.074, "cells": 127, "mean_from_the_stack_with_no_layer": -0.394}, "r2SCAN": {"vacuum_step_hafnia_less_silica_eV": -1.72, "slab_gap_eV": 3.027, "highest_filled_state_shares": {"Si": 0.05, "O": 0.93, "Hf": 0.0, "In": 0.0, "Li": 0.02}, "lowest_empty_state_shares": {"Si": 0.04, "O": 0.55, "Hf": 0.04, "In": 0.35, "Li": 0.02}, "threshold_shift_V": -0.133, "largest_force_left_eV_per_angstrom": 0.083, "dopants": {"In": {"effective_coordination_number": 4.22, "oxygen_bond_angstrom": 2.094, "share_of_its_oxygens_on_Si": 0.53, "share_of_its_oxygens_on_Hf": 0.47}, "Li": {"effective_coordination_number": 2.76, "oxygen_bond_angstrom": 1.946, "share_of_its_oxygens_on_Si": 0.73, "share_of_its_oxygens_on_Hf": 0.27}}, "Si_O_Si_bridges": 43, "oxygens_on_one_Si": 10, "O_O_bonds": 0}, "structure_from_the_learned_potentials": {"cell_angstrom": [10.5, 10.5, 28.0], "elements": "Si Si Si O O O O O Si O O O O O O O O O Si O Si O O O Si O O O O O Si O Si O O Si Si O Si Si Si O O O Si O O O Si O O Si O Si Si O O O O O O O O Si O O O Si Si O Si Si Hf O O Hf Hf O Hf O O O O O O Hf O Hf O Hf Hf O O Hf Hf O O O O Hf O O Hf O O O O Hf Hf Hf O Hf O O O O O Hf O O O O O Hf O Hf Hf O Hf O O O Hf O Hf O O O O O Hf O O O O In O O In O O O Li O In Li Li In Li O", "tags": "1010001100100101101101001010101101011000111101100110110100011001010110001221222122211212222212121222111211211122111121211121212211112222212111211111111111111111", "positions_angstrom": [[6.068, 7.662, 11.334], [5.356, 6.507, 5.841], [5.712, 1.291, 9.063], [4.18, 5.397, 5.68], [1.628, 4.806, 5.609], [1.114, 8.47, 7.775], [5.027, 6.635, 12.169], [5.514, 3.916, 12.188], [8.049, 5.33, 6.053], [6.78, 2.412, 8.506], [1.277, 0.026, 12.428], [6.089, 2.103, 5.989], [2.906, 4.525, 7.905], [2.755, 2.204, 12.227], [0.042, 10.028, 5.977], [9.178, 10.374, 12.09], [4.32, 9.75, 14.043], [6.75, 5.894, 5.248], [2.92, 5.584, 9.143], [7.56, 7.195, 11.557], [1.043, 8.726, 6.183], [5.547, 7.8, 9.787], [2.514, 9.02, 5.624], [9.442, 9.755, 8.309], [0.55, 1.878, 9.466], [4.476, 9.098, 7.528], [5.916, 9.105, 12.111], [7.927, 3.803, 6.562], [3.679, 10.322, 11.471], [8.487, 1.21, 6.758], [0.348, 4.862, 10.47], [3.211, 5.06, 12.969], [0.017, 8.71, 8.933], [0.082, 5.32, 11.973], [3.513, 2.834, 5.968], [2.394, 0.827, 11.531], [9.015, 1.493, 11.704], [0.571, 7.324, 5.523], [4.574, 1.642, 6.341], [4.758, 7.742, 8.361], [5.909, 2.359, 11.792], [1.813, 1.044, 10.028], [5.158, 2.028, 10.42], [10.415, 8.18, 12.787], [0.358, 5.767, 5.962], [0.84, 3.411, 9.908], [0.497, 9.186, 10.378], [5.62, 6.753, 7.424], [9.351, 6.058, 8.488], [1.494, 5.846, 9.859], [9.34, 5.029, 9.736], [4.083, 9.208, 5.947], [3.96, 5.09, 10.309], [9.7, 3.46, 13.996], [9.804, 0.37, 7.181], [9.519, 7.483, 9.2], [4.896, 7.964, 5.222], [0.142, 5.61, 7.583], [4.504, 1.344, 7.945], [9.64, 1.532, 10.209], [5.44, 1.235, 12.909], [0.369, 1.413, 7.885], [4.37, 0.25, 5.523], [4.391, 5.108, 11.88], [9.456, 5.36, 5.226], [8.48, 4.508, 13.718], [3.315, 7.041, 8.528], [4.841, 10.231, 12.592], [0.125, 9.512, 11.945], [8.207, 6.273, 7.374], [3.06, 4.377, 6.281], [7.349, 2.369, 6.97], [6.232, 7.447, 17.249], [9.783, 5.059, 22.722], [6.286, 7.866, 22.777], [8.05, 9.878, 18.64], [1.036, 9.017, 22.346], [9.785, 10.309, 22.723], [8.034, 3.766, 22.351], [4.596, 1.103, 17.142], [1.035, 7.547, 20.956], [1.033, 5.023, 20.764], [2.784, 5.059, 22.717], [9.877, 2.452, 12.702], [7.965, 0.692, 17.049], [2.785, 1.183, 21.247], [9.78, 6.89, 15.233], [8.037, 9.016, 22.35], [6.282, 2.616, 22.778], [6.284, 1.18, 21.252], [1.034, 3.767, 22.345], [8.032, 2.296, 20.964], [6.269, 3.278, 15.814], [2.786, 6.433, 21.247], [7.871, 4.824, 18.692], [4.543, 10.272, 20.765], [8.039, 8.414, 17.097], [2.786, 7.869, 22.773], [4.54, 5.023, 20.766], [4.535, 3.767, 22.348], [3.028, 3.697, 18.403], [2.773, 6.195, 19.119], [0.968, 9.871, 18.635], [8.035, 7.546, 20.961], [6.192, 8.899, 18.748], [7.781, 5.84, 16.981], [8.034, 5.02, 20.767], [2.71, 7.429, 17.164], [9.806, 7.276, 17.111], [2.548, 2.034, 17.33], [4.537, 7.547, 20.959], [9.782, 1.181, 21.25], [0.946, 8.51, 17.038], [0.716, 3.15, 17.675], [2.53, 7.171, 15.017], [6.292, 6.24, 19.09], [8.034, 10.271, 20.768], [6.481, 2.122, 17.387], [6.284, 5.057, 22.724], [9.776, 0.826, 19.053], [4.484, 6.12, 17.106], [1.158, 6.002, 17.106], [1.033, 10.272, 20.763], [9.751, 1.82, 17.113], [9.788, 7.868, 22.773], [4.527, 10.081, 18.562], [4.538, 9.017, 22.348], [1.032, 2.296, 20.956], [1.183, 4.833, 18.639], [6.19, 6.922, 15.109], [6.31, 0.9, 19.138], [9.754, 5.803, 18.928], [6.286, 6.43, 21.251], [4.535, 2.298, 20.958], [9.784, 6.432, 21.249], [6.285, 10.307, 22.726], [2.786, 10.31, 22.716], [8.403, 3.111, 17.918], [2.783, 2.619, 22.771], [2.83, 8.886, 18.682], [4.523, 4.977, 18.693], [2.776, 0.899, 19.083], [9.785, 2.618, 22.775], [9.77, 8.753, 18.895], [4.532, 8.632, 16.772], [2.398, 3.368, 13.805], [7.518, 2.108, 11.708], [0.608, 4.281, 14.302], [0.725, 6.471, 13.832], [9.481, 2.505, 15.28], [6.406, 10.416, 9.312], [1.013, 0.68, 17.041], [4.371, 1.018, 15.074], [6.061, 3.684, 18.645], [7.091, 5.013, 15.123], [8.432, 8.342, 12.814], [7.692, 9.286, 9.147], [4.418, 7.733, 14.464], [8.604, 5.628, 11.896], [2.986, 2.358, 15.442]]}, "structure_after_r2SCAN": {"cell_angstrom": [10.5, 10.5, 28.0], "elements": "Si Si Si O O O O O Si O O O O O O O O O Si O Si O O O Si O O O O O Si O Si O O Si Si O Si Si Si O O O Si O O O Si O O Si O Si Si O O O O O O O O Si O O O Si Si O Si Si Hf O O Hf Hf O Hf O O O O O O Hf O Hf O Hf Hf O O Hf Hf O O O O Hf O O Hf O O O O Hf Hf Hf O Hf O O O O O Hf O O O O O Hf O Hf Hf O Hf O O O Hf O Hf O O O O O Hf O O O O In O O In O O O Li O In Li Li In Li O", "tags": "1010001100100101101101001010101101011000111101100110110100011001010110001221222122211212222212121222111211211122111121211121212211112222212111211111111111111111", "positions_angstrom": [[6.0, 7.498, 11.333], [5.356, 6.507, 5.841], [5.695, 1.308, 9.066], [4.18, 5.397, 5.68], [1.628, 4.806, 5.609], [1.114, 8.47, 7.775], [4.814, 6.544, 12.092], [5.423, 3.813, 12.267], [8.049, 5.33, 6.053], [6.78, 2.412, 8.506], [1.21, -0.113, 12.438], [6.089, 2.103, 5.989], [2.906, 4.525, 7.905], [2.76, 2.014, 12.202], [0.042, 10.028, 5.977], [9.106, 10.332, 11.926], [4.064, 9.506, 13.827], [6.75, 5.894, 5.248], [2.909, 5.575, 9.133], [7.416, 6.881, 11.642], [1.043, 8.726, 6.183], [5.57, 7.734, 9.771], [2.514, 9.02, 5.624], [9.442, 9.755, 8.309], [0.486, 1.858, 9.453], [4.476, 9.098, 7.528], [5.869, 8.952, 12.062], [7.927, 3.803, 6.562], [3.601, 10.171, 11.306], [8.487, 1.21, 6.758], [0.33, 4.813, 10.42], [3.068, 4.883, 12.901], [0.017, 8.71, 8.933], [-0.004, 5.175, 11.928], [3.513, 2.834, 5.968], [2.311, 0.661, 11.495], [8.906, 1.419, 11.567], [0.571, 7.324, 5.523], [4.574, 1.642, 6.341], [4.758, 7.742, 8.361], [5.801, 2.238, 11.794], [1.675, 0.951, 10.037], [5.08, 2.061, 10.385], [10.239, 8.1, 12.747], [0.358, 5.767, 5.962], [0.845, 3.37, 9.895], [0.497, 9.111, 10.388], [5.62, 6.753, 7.424], [9.351, 6.058, 8.488], [1.484, 5.821, 9.872], [9.324, 4.988, 9.694], [4.083, 9.208, 5.947], [3.927, 4.965, 10.264], [9.4, 3.262, 13.849], [9.804, 0.37, 7.181], [9.512, 7.477, 9.202], [4.896, 7.964, 5.222], [0.142, 5.61, 7.583], [4.504, 1.344, 7.945], [9.509, 1.57, 10.073], [5.34, 1.031, 12.81], [0.369, 1.413, 7.885], [4.37, 0.25, 5.523], [4.267, 4.971, 11.847], [9.456, 5.36, 5.226], [8.175, 4.262, 13.485], [3.315, 7.041, 8.528], [4.741, 10.042, 12.454], [0.003, 9.427, 11.926], [8.207, 6.273, 7.374], [3.06, 4.377, 6.281], [7.349, 2.369, 6.97], [5.653, 6.896, 16.905], [9.166, 4.475, 22.328], [5.669, 7.282, 22.384], [7.431, 9.361, 18.241], [0.42, 8.433, 21.953], [9.168, 9.725, 22.33], [7.417, 3.183, 21.958], [3.993, 0.606, 16.768], [0.418, 6.963, 20.562], [0.416, 4.439, 20.37], [2.167, 4.476, 22.324], [9.819, 2.355, 12.539], [7.379, 0.166, 16.623], [2.168, 0.6, 20.854], [9.158, 6.697, 14.819], [7.42, 8.432, 21.957], [5.665, 2.033, 22.385], [5.667, 0.596, 20.859], [0.417, 3.183, 21.952], [7.415, 1.712, 20.571], [5.745, 2.773, 15.403], [2.169, 5.85, 20.854], [7.27, 4.277, 18.289], [3.926, 9.689, 20.372], [7.418, 7.904, 16.729], [2.169, 7.286, 22.38], [3.923, 4.44, 20.372], [3.918, 3.183, 21.955], [2.396, 3.19, 18.04], [2.159, 5.667, 18.734], [0.374, 9.358, 18.241], [7.418, 6.962, 20.568], [5.597, 8.351, 18.406], [7.245, 5.304, 16.588], [7.417, 4.436, 20.374], [2.142, 6.933, 16.842], [9.202, 6.807, 16.762], [1.923, 1.534, 16.984], [3.92, 6.964, 20.566], [9.166, 0.597, 20.857], [0.37, 8.004, 16.69], [0.087, 2.609, 17.398], [2.092, 6.894, 14.737], [5.69, 5.677, 18.701], [7.417, 9.687, 20.375], [5.883, 1.594, 16.958], [5.667, 4.473, 22.331], [9.166, 0.277, 18.669], [3.87, 5.594, 16.737], [0.537, 5.517, 16.706], [0.416, 9.689, 20.37], [9.149, 1.301, 16.743], [9.171, 7.285, 22.38], [3.949, 9.554, 18.166], [3.922, 8.433, 21.955], [0.416, 1.712, 20.563], [0.559, 4.334, 18.244], [5.63, 6.434, 14.823], [5.723, 0.352, 18.729], [9.142, 5.279, 18.566], [5.669, 5.847, 20.858], [3.918, 1.714, 20.565], [9.167, 5.848, 20.856], [5.668, 9.723, 22.333], [2.169, 9.726, 22.323], [7.785, 2.541, 17.589], [2.166, 2.035, 22.378], [2.248, 8.368, 18.328], [3.91, 4.432, 18.306], [2.162, 0.355, 18.702], [9.168, 2.035, 22.382], [9.16, 8.218, 18.484], [3.978, 8.14, 16.439], [2.018, 3.238, 13.596], [7.411, 2.025, 11.677], [0.259, 4.091, 14.272], [0.358, 6.29, 13.707], [9.006, 2.202, 14.998], [6.375, 10.438, 9.374], [0.405, 0.169, 16.644], [3.766, 0.729, 14.752], [5.436, 3.15, 18.198], [6.514, 4.52, 14.667], [8.376, 7.671, 13.228], [7.682, 9.322, 9.21], [3.976, 7.47, 14.161], [8.414, 5.297, 11.716], [2.42, 2.037, 15.176]]}, "run_times": ["melt and quench of 2 cells with the learned potential PET-MAD, 64 runs (160 atoms): 4,083 to 8,524 s each on 4 vCPUs (AMD EPYC).", "r²SCAN relaxation, 127 runs (160 atoms): 105 to 904 s each on 16 vCPUs (AMD EPYC, Intel Xeon).", "HSE06 single point, 4 runs (160 atoms): 442 to 1,433 s each on 16 vCPUs (AMD EPYC, Intel Xeon)."]}